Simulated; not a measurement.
{"step": "CO* → C* + O*", "face": "ZrSi₂(021)", "about": "Part of a network of reactions for the thermal atomic layer deposition of ZrSi2 on itself. The slab was cut from the crystal at rev-vdW-DF2's lattice (a = 3.698, b = 14.789, c = 3.674 Å), and is 8.9 Å thick, with its lowest 56% of atoms held and Si outermost. In rev-vdW-DF2 it had the lowest surface energy, by only 2.8%, of 36 endings of 9 low-index faces that aren't polar, each in its smallest cell, at chemical potentials midway between those of the film's equilibria with its two neighbouring solids. In rev-vdW-DF2's tests of this slab with Cl, CO and an adatom, a finer k-mesh than the energies' moved an energy of adsorption by up to 0.02 eV (1.3%), a wider cell (where the site was the same) by 0.03 eV (2.3%), and more held layers by 0.10 eV (7.1%), where the percentages are of those energies' mean size. By rev-vdW-DF2's static energies this ending would take up more Si even at the film's Si-poor limit, so a lone fragment here binds to a face that would probably be partly covered.", "method": "Plane-wave PAW DFT in our DFT code. rev-vdW-DF2 made the structures and vibrations, from starts that learned potentials proposed, and r²SCAN+rVV10, optB88-vdW and RPBE are single points on those structures. optB88-vdW is close kin to rev-vdW-DF2, so their agreement shows little, and RPBE has no dispersion, so it binds large fragments too weakly. A star marks what is adsorbed. Each fragment is alone in its cell on a clean face, where a film that grows is crowded and rough. Energies are electronic, with no zero-point energy unless they say so. The slab is Zr18Si36, with its lowest 30 atoms held, in a cell of 0.92 nm² by 22.5 Å, with a dipole correction. Its k-mesh is 2×2 shifted for structures and 3×3 for energies, which are extrapolated from a Gaussian smearing of 0.2 eV. Each energy had a search for lower electronic states. rev-vdW-DF2's also tested for a magnet, and the other methods have spin only where it found one. Wavenumbers are with the slab held still, so by the reduced mass the stretch of a bond to one of its atoms is too low, by up to about half where that atom is much the lighter. Reactants and products are each at their lowest found, and apart, from runs that aren't among those timed here. Free molecules and solids were relaxed in rev-vdW-DF2 too, in cells and meshes of their own, and each method has one cutoff for them and the slab. Atoms count as bonded within 1.22 times the sum of their covalent radii plus 0.1 Å, and hollows of different stacking aren't told apart.", "search": "The learned potential PET-MAD began 18 scans and 40 guesses with the bonds half made, and refined the lowest, which it also tried at 24 other places. Another learned potential climbed from 32 copies of the lowest tops. DFT tried 3 of the lowest paths, and a lower one may exist. Moves between sites and conformers are taken to be faster than the step. One calculator jumped between all these structures, which is the likely cause of any warning on its trajectory's energy.", "known_errors": ["Against 15 barriers of small molecules on Ru, Rh, Ir and NiAl, derived from measurements (three are those of functionals that match molecular beams, one of them RPBE), the mean absolute error was 0.41 eV (46% of the mean size) in rev-vdW-DF2, 0.50 (55%) in r²SCAN+rVV10, 0.35 (39%) in optB88-vdW and 0.16 (18%) in RPBE. On average rev-vdW-DF2 put the 7 from the gas 0.56 eV (77%) too low, the 5 splittings on the surface 0.29 eV (31%) too low and the 3 recombinations 0.28 eV (22%) too high. In rev-vdW-DF2, 29 differences between them of over 0.2 eV (0.87 on average) were 58% off, and 86% had the right sign. So rev-vdW-DF2 missed our pass mark (0.2 eV and 25%, with differences under 50% off and 85% right in sign). RPBE met it. Trends between faces are barely tested. No measured case had a halogen, a precursor or a large ligand, or was on Mo or a silicide.", "A random 162 steps were searched again on PET-MAD alone, about three times as hard and from another seed. In rev-vdW-DF2 its top was over 0.1 eV lower (about 14% of a typical barrier) in 24, and that much higher in 11. Only 10 of the lower ones were converged saddles that lead to the products, and those were at most 0.5 eV lower.", "As a test of the program alone, VASP made r²SCAN+rVV10 single points on the same structures for 1099 steps of smaller fragments without spin. Its barriers differed from our DFT code's by a mean 0.004 eV (0.6% of their mean size), and by at most 0.03."], "outcome": "The top is a saddle that was converged on DFT's forces, with a negative curvature along its mode. DFT relaxations from its two sides gave the structures before and after it. Those could stop at 0.05 eV/Å, so either may be a shelf and no true minimum.", "top_above_the_reactants_eV": {"rev-vdW-DF2": 0.9, "r²SCAN+rVV10": 0.95, "optB88-vdW": 0.86, "RPBE": 1.22, "range": "0.36 eV, 37% of their mean size (0.09 eV without RPBE)"}, "top_above_the_free_molecule_eV": {"rev-vdW-DF2": -0.23, "r²SCAN+rVV10": -0.18, "optB88-vdW": -0.25, "RPBE": 0.52, "range": "0.77 eV, 261% of their mean size (0.07 eV without RPBE)", "signs": "differ, but only by RPBE's"}, "reaction_energy_eV": {"rev-vdW-DF2": -1.79, "r²SCAN+rVV10": -1.96, "optB88-vdW": -1.86, "RPBE": -1.42, "range": "0.54 eV, 31% of their mean size (0.17 eV without RPBE)", "signs": "agree"}, "rates": {"about": "By transition-state theory, at kT/h over the highest in free energy of the top and the two sides, with no tunnelling, diffusion or count of equivalent paths. Where two fragments meet, a constant is per site, and is to be multiplied by both coverages. The adsorbate's atoms vibrate harmonically on a rigid slab, with imaginary modes and those under 50 cm⁻¹ raised to that, which understates the entropy of what is loosely bound.", "°C": [200, 300, 400], "forward": {"rev-vdW-DF2_zero_point_change_to_the_top_eV": -0.06, "rev-vdW-DF2_prefactor_over_the_top_at_300_°C_per_s": "5.5e+11", "log10_rate_constant_per_s": {"rev-vdW-DF2": [2.7, 4.3, 5.4], "r²SCAN+rVV10": [2.3, 3.9, 5.1], "optB88-vdW": [3.1, 4.6, 5.7], "RPBE": [-0.7, 1.5, 3.0], "range": [3.8, 3.1, 2.7], "range_without_RPBE": [0.8, 0.7, 0.6]}}, "backward": {"rev-vdW-DF2_zero_point_change_to_the_top_eV": -0.04, "rev-vdW-DF2_prefactor_over_the_top_at_300_°C_per_s": "8.7e+12", "log10_rate_constant_per_s": {"rev-vdW-DF2": [-15.4, -10.5, -6.9], "r²SCAN+rVV10": [-17.7, -12.3, -8.6], "optB88-vdW": [-15.7, -10.7, -7.2], "RPBE": [-14.8, -10.0, -6.5], "range": [2.9, 2.3, 2.1], "range_without_RPBE": [2.3, 1.8, 1.7]}}, "from_the_gas": {"about": "Of an ideal gas that is trapped at every collision, and then either leaves or takes this step, on 15 sites a nm².", "collisions_per_site_and_s_at_10_Pa": [15000.0, 14000.0, 13000.0], "log10_chance_per_collision": {"rev-vdW-DF2": [-1.6, -1.9, -2.2], "r²SCAN+rVV10": [-2.1, -2.3, -2.5], "optB88-vdW": [-1.3, -1.7, -2.0], "RPBE": [-9.6, -8.5, -7.8], "range": [8.3, 6.8, 5.8], "range_without_RPBE": [0.8, 0.6, 0.5]}}}, "in_rev-vdW-DF2": {"apart": {"CO*": "C to 1 Zr", "C*": "C to 2 Si and 2 Zr", "O*": "O to 1 Si and 2 Zr"}, "along_the_path": {"before": {"eV_against_the_top_on_the_structures_mesh": -0.42, "parting_C1–O2_Å": 1.43, "bonded": "C to 2 Si and 2 Zr; O to 1 Si and 1 Zr"}, "top": {"eV_against_the_top_on_the_structures_mesh": 0.0, "parting_C1–O2_Å": 1.86, "bonded": "C to 2 Si and 2 Zr; O to 1 Si and 1 Zr"}, "after": {"eV_against_the_top_on_the_structures_mesh": -1.8, "parting_C1–O2_Å": 2.69, "bonded": "C to 2 Si and 2 Zr; O to 2 Si and 1 Zr"}}, "at_the_top": {"bonds_to_the_slab_Å": {"C1–Si(s)": [1.83, 1.95], "C1–Zr(s)": [2.28, 2.42], "O2–Si(s)": [1.74], "O2–Zr(s)": [2.19]}, "bader_charge_e": -2.84, "bader_charges_e": {"C1": -1.69, "O2": -1.16}, "work_function_eV": {"clean": 4.95, "with_it": 4.95}, "d_band_centre_of_the_bonded_atoms_when_clean_eV": 1.29, "largest_move_of_a_slab_atom_Å": 0.43, "wavenumbers_cm-1": "410i 284 310 358 550 703", "structure_Å": "C1 0.00 0.00 0.17; O2 -1.63 -0.75 0.66; Zr(s) 1.05 1.39 -1.30; Zr(s) -1.03 -1.70 -1.22; Si(s) -1.74 0.85 0.00; Si(s) 1.47 -1.08 0.17"}}, "notes": ["No barrier was sought between the gas and its adsorbed state."], "run_times": ["a search for a fragment's poses with the learned potential PET-MAD (56 atoms): 78 s on 16 vCPUs (AMD EPYC).", "a search for a step's saddles with the learned potential PET-MAD (56 atoms): 178 s on 16 vCPUs (AMD EPYC).", "rev-vdW-DF2 search for a saddle and its ends in our DFT code, with the learned potential PET-MAD choosing the steps (56 atoms): 399 s on 16 vCPUs (Intel Xeon).", "rev-vdW-DF2 relaxation of a slab in our DFT code (54 atoms): 18 s on 16 vCPUs (AMD EPYC).", "rev-vdW-DF2 single point on a slab in our DFT code, with a search for lower electronic states, 3 runs (54 to 56 atoms): 11 to 372 s each on 16 vCPUs (AMD EPYC, Intel Xeon).", "r²SCAN+rVV10 single point on a slab in our DFT code, with a search for lower electronic states, 2 runs (54 to 56 atoms): 40 to 47 s each on 16 vCPUs (AMD EPYC).", "optB88-vdW single point on a slab in our DFT code, with a search for lower electronic states, 2 runs (54 to 56 atoms): 41 to 50 s each on 16 vCPUs (Intel Xeon).", "RPBE single point on a slab in our DFT code, with a search for lower electronic states, 2 runs (54 to 56 atoms): 12 to 36 s each on 16 vCPUs (AMD EPYC, Intel Xeon).", "searches for saddles and their ends with a learned potential, and not DFT (56 atoms): 14 s on one shared H100.", "rev-vdW-DF2 force constants of an adsorbate by finite differences in our DFT code (56 atoms): 84 s on 16 vCPUs (AMD EPYC)."]}